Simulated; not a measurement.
{"formula": "Tl3Ac2BiS6", "space_group": "C2/m", "property": "electric field gradients and quadrupole couplings", "method": {"name": "r²SCAN+rVV10", "program": "dft", "known_error": "In our tests on 74 crystals, 83 quadrupole couplings of various elements lay typically 10% from the measured ones, and within 25% four times in five, though small ones can be far off."}, "notes": ["The gradients are for atoms at rest. Vzz is the tensor's principal value of largest size. A coupling is the size of eQVzz/h, for the isotope's tabulated quadrupole moment Q (Stone, IAEA, INDC(NDS)-0833, 2021, and for Bi arXiv:2503.19488). A site's number counts its element's sites in the structure's order. The gradients are calculated with harder PAW data than usual, which can change the gradients at elements other than Bi by about a tenth.", "Spin–orbit coupling is left out, which can move the gradients at and beside Tl and Bi. In our tests it moved some heavy elements' by next to nothing, and Bi's in Bi₂Se₃ by over half.", "The remaining notes are on the crystal's structure and ground state.", "Without spin–orbit coupling, the gap in r²SCAN+rVV10 of a compound of Pb, Bi or Po can be far wider than the real one, as it is in PbTe and Bi₂Te₃.", "With spin–orbit coupling a gap in r²SCAN+rVV10 is usually too narrow, so it needn't be nearer the real one than the gap without."], "values": {"sites": {"Tl1": {"Vzz_1e21_V_per_m2": -6.19, "asymmetry": 0.64}, "Tl2": {"Vzz_1e21_V_per_m2": -5.12, "asymmetry": 0.03}, "Bi": {"Vzz_1e21_V_per_m2": -5.45, "asymmetry": 0.77, "Vzz_axis": "at 50° to its shortest bond (to S)", "isotope": "209Bi", "quadrupole_coupling_size_MHz": 55.6, "highest_NQR_line_MHz": 8.81}, "Ac": {"Vzz_1e21_V_per_m2": 15.1, "asymmetry": 0.14}, "S1": {"Vzz_1e21_V_per_m2": 6.34, "asymmetry": 0.21, "isotope": "33S", "quadrupole_coupling_size_MHz": 10.6, "highest_NQR_line_MHz": 5.36}, "S2": {"Vzz_1e21_V_per_m2": 6.41, "asymmetry": 0.17, "isotope": "33S", "quadrupole_coupling_size_MHz": 10.8, "highest_NQR_line_MHz": 5.4}}}, "structure": {"cell": {"a": 7.461, "b": 12.905, "c": 7.741, "beta": 108.7}, "sites": [["Tl", "2a", 0, 0, 0], ["Tl", "4g", 0, 0.3324, 0], ["Bi", "2d", 0, 0.5, 0.5], ["Ac", "4h", 0, 0.1666, 0.5], ["S", "4i", 0.2518, 0, 0.7175], ["S", "8j", 0.2311, 0.3398, 0.7122]], "relaxed_in": "r²SCAN+rVV10", "starting_structure": "a calculated one from the Alexandria database"}, "ground_state": {"method": "r²SCAN+rVV10", "program": "dft", "energy_above_hull_meV_per_atom": 40, "magnetic_order": "none"}, "notes_on_the_results": {"notes": ["By Löwdin's projections, Bi's p orbital along the axis of Vzz holds 0.71 electrons, and the two across it 0.69 each on average. These counts move charge from anions to cations, so they compare only between sites with like neighbours, and to about 0.03 electron. In our tests an imbalance of under 0.2 electron followed the gradient poorly."]}, "run_times": {"this_property": ["r²SCAN+rVV10 single point with electric field gradients (12 atoms, 5×5×5 k-mesh, 800 eV cutoff): 30 s on 16 vCPUs (Intel Xeon).", "r²SCAN+rVV10 single point (12 atoms, 5×5×5 k-mesh): 19 s on 16 vCPUs (AMD EPYC).", "Together these used 13 vCPU-minutes."]}}